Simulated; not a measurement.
{"step": "CH3CH* → CH3* + CH*", "face": "Ni₂Al₃(10-11)", "about": "Part of a network of reactions for the thermal atomic layer deposition of Ni2Al3 on itself. The slab was cut from the crystal at rev-vdW-DF2's lattice (a = 4.023, c = 4.895 Å), and is 8.5 Å thick, with its lowest 56% of atoms held and Al outermost. In rev-vdW-DF2 it had the lowest surface energy of 27 endings of 9 low-index faces that aren't polar, each in its smallest cell, at chemical potentials midway between those of the film's equilibria with its two neighbouring solids. In rev-vdW-DF2's tests of this slab with Cl, CO and an adatom, a finer k-mesh than the energies' moved an energy of adsorption by up to 0.01 eV (0.9%), a wider cell (where the site was the same) by 0.01 eV (0.9%), and more held layers by 0.04 eV (2.9%), where the percentages are of those energies' mean size.", "method": "Plane-wave PAW DFT in our DFT code. rev-vdW-DF2 made the structures and vibrations, from starts that learned potentials proposed, and r²SCAN+rVV10, optB88-vdW and RPBE are single points on those structures. optB88-vdW is close kin to rev-vdW-DF2, so their agreement shows little, and RPBE has no dispersion, so it binds large fragments too weakly. A star marks what is adsorbed. Each fragment is alone in its cell on a clean face, where a film that grows is crowded and rough. Energies are electronic, with no zero-point energy unless they say so. The slab is Al60Ni30, with its lowest 50 atoms held, in a cell of 1.21 nm² by 25 Å, with a dipole correction. Its k-mesh is 2×2 shifted for structures and 3×3 for energies, which are extrapolated from a Gaussian smearing of 0.2 eV. Each energy had a search for lower electronic states. rev-vdW-DF2's also tested for a magnet, and the other methods have spin only where it found one. Wavenumbers are with the slab held still, so by the reduced mass the stretch of a bond to one of its atoms is too low, by up to about half where that atom is much the lighter. Reactants and products are each at their lowest found, and apart, from runs that aren't among those timed here. Atoms count as bonded within 1.22 times the sum of their covalent radii plus 0.1 Å, and hollows of different stacking aren't told apart.", "search": "The learned potential PET-MAD began 18 scans and 40 guesses with the bonds half made, and refined the lowest, which it also tried at 24 other places. Another learned potential climbed from 32 copies of the lowest tops. DFT tried 2 of the lowest paths, and a lower one may exist. Moves between sites and conformers are taken to be faster than the step. One calculator jumped between all these structures, which is the likely cause of any warning on its trajectory's energy.", "known_errors": ["Against 15 barriers of small molecules on Ru, Rh, Ir and NiAl, derived from measurements (three are those of functionals that match molecular beams, one of them RPBE), the mean absolute error was 0.41 eV (46% of the mean size) in rev-vdW-DF2, 0.50 (55%) in r²SCAN+rVV10, 0.35 (39%) in optB88-vdW and 0.16 (18%) in RPBE. On average rev-vdW-DF2 put the 7 from the gas 0.56 eV (77%) too low, the 5 splittings on the surface 0.29 eV (31%) too low and the 3 recombinations 0.28 eV (22%) too high. In rev-vdW-DF2, 29 differences between them of over 0.2 eV (0.87 on average) were 58% off, and 86% had the right sign. So rev-vdW-DF2 missed our pass mark (0.2 eV and 25%, with differences under 50% off and 85% right in sign). RPBE met it. Trends between faces are barely tested. No measured case had a halogen, a precursor or a large ligand, or was on Mo or a silicide.", "A random 162 steps were searched again on PET-MAD alone, about three times as hard and from another seed. In rev-vdW-DF2 its top was over 0.1 eV lower (about 14% of a typical barrier) in 24, and that much higher in 11. Only 10 of the lower ones were converged saddles that lead to the products, and those were at most 0.5 eV lower.", "As a test of the program alone, VASP made r²SCAN+rVV10 single points on the same structures for 1099 steps of smaller fragments without spin. Its barriers differed from our DFT code's by a mean 0.004 eV (0.6% of their mean size), and by at most 0.03."], "outcome": "The top is a saddle that was converged on DFT's forces, with a negative curvature along its mode. DFT relaxations from its two sides gave the structures before and after it. Those could stop at 0.05 eV/Å, so either may be a shelf and no true minimum.", "top_above_the_reactants_eV": {"rev-vdW-DF2": 1.52, "r²SCAN+rVV10": 1.45, "optB88-vdW": 1.55, "RPBE": 1.69, "range": "0.24 eV, 15% of their mean size (0.10 eV without RPBE)"}, "reaction_energy_eV": {"rev-vdW-DF2": -0.99, "r²SCAN+rVV10": -1.28, "optB88-vdW": -1.04, "RPBE": -0.89, "range": "0.39 eV, 37% of their mean size (0.29 eV without RPBE)", "signs": "agree"}, "rates": {"about": "By transition-state theory, at kT/h over the highest in free energy of the top and the two sides, with no tunnelling, diffusion or count of equivalent paths. Where two fragments meet, a constant is per site, and is to be multiplied by both coverages. The adsorbate's atoms vibrate harmonically on a rigid slab, with imaginary modes and those under 50 cm⁻¹ raised to that, which understates the entropy of what is loosely bound.", "°C": [200, 300, 400], "forward": {"rev-vdW-DF2_zero_point_change_to_the_top_eV": -0.11, "rev-vdW-DF2_prefactor_over_the_top_at_300_°C_per_s": "2.0e+13", "log10_rate_constant_per_s": {"rev-vdW-DF2": [-1.9, 0.9, 2.8], "r²SCAN+rVV10": [-1.2, 1.5, 3.3], "optB88-vdW": [-2.2, 0.6, 2.6], "RPBE": [-3.7, -0.6, 1.5], "range": [2.5, 2.1, 1.8], "range_without_RPBE": [1.0, 0.9, 0.7]}}, "backward": {"rev-vdW-DF2_zero_point_change_to_the_top_eV": 0.0, "rev-vdW-DF2_prefactor_over_the_top_at_300_°C_per_s": "5.1e+12", "log10_rate_constant_per_s": {"rev-vdW-DF2": [-14.1, -9.4, -6.1], "r²SCAN+rVV10": [-16.3, -11.2, -7.7], "optB88-vdW": [-14.8, -10.0, -6.6], "RPBE": [-14.8, -10.0, -6.6], "range": [2.2, 1.8, 1.6], "range_without_RPBE": [2.2, 1.8, 1.6]}}}, "in_rev-vdW-DF2": {"apart": {"CH3CH*": "C to 2 Al", "CH3*": "C to 1 Al", "CH*": "C to 4 Al"}, "along_the_path": {"before": {"eV_against_the_top_on_the_structures_mesh": -0.64, "parting_C1–C3_Å": 1.56, "bonded": "C to 3 Al"}, "top": {"eV_against_the_top_on_the_structures_mesh": 0.0, "parting_C1–C3_Å": 2.02, "bonded": "C to 3 Al; C to 1 Al"}, "after": {"eV_against_the_top_on_the_structures_mesh": -2.29, "parting_C1–C3_Å": 3.1, "bonded": "C to 4 Al; C to 1 Al"}}, "at_the_top": {"bonds_to_the_slab_Å": {"C1–Al(s)": [2.03, 2.13, 2.13], "C3–Al(s)": [2.22]}, "own_bonds_Å": {"C1–H2": 1.1, "C3–H4": 1.09, "C3–H5": 1.11, "C3–H6": 1.09}, "bader_charge_e": -1.89, "bader_charges_e": {"C1": -1.65, "H2": 0.05, "C3": -0.35, "H4": 0.03, "H5": -0.0, "H6": 0.03}, "work_function_eV": {"clean": 3.87, "with_it": 3.62}, "largest_move_of_a_slab_atom_Å": 0.33, "wavenumbers_cm-1": "618i 82 113 192 303 383 490 600 686 756 993 1141 1369 1398 2854 3013 3024 3097", "structure_Å": "C1 0.00 0.00 1.11; H2 0.29 0.49 2.05; C3 -0.85 -1.42 2.28; H4 0.05 -1.69 2.85; H5 -1.39 -2.35 2.04; H6 -1.52 -0.76 2.84; Al(s) 1.69 -0.72 0.03; Al(s) -1.44 1.15 0.03; Al(s) -0.89 -1.49 0.06"}}, "run_times": ["a search for a fragment's poses with the learned potential PET-MAD (96 atoms): 195 s on 16 vCPUs (Intel Xeon).", "a search for a step's saddles with the learned potential PET-MAD (96 atoms): 1,721 s on 16 vCPUs (AMD EPYC).", "rev-vdW-DF2 search for a saddle and its ends in our DFT code, with the learned potential PET-MAD choosing the steps (96 atoms): 761 s on 16 vCPUs (AMD EPYC).", "rev-vdW-DF2 relaxation of a slab in our DFT code (90 atoms): 31 s on 16 vCPUs (AMD EPYC).", "rev-vdW-DF2 single point on a slab in our DFT code, with a search for lower electronic states, 3 runs (90 to 96 atoms): 43 to 650 s each on 16 vCPUs (AMD EPYC, Intel Xeon).", "r²SCAN+rVV10 single point on a slab in our DFT code, with a search for lower electronic states, 2 runs (90 to 96 atoms): 135 to 199 s each on 16 vCPUs (AMD EPYC, Intel Xeon).", "optB88-vdW single point on a slab in our DFT code, with a search for lower electronic states, 2 runs (90 to 96 atoms): 32 to 50 s each on 16 vCPUs (AMD EPYC).", "RPBE single point on a slab in our DFT code, with a search for lower electronic states, 2 runs (90 to 96 atoms): 42 to 46 s each on 16 vCPUs (AMD EPYC, Intel Xeon).", "searches for saddles and their ends with a learned potential, and not DFT (96 atoms): 15 s on one shared H100.", "rev-vdW-DF2 force constants of an adsorbate by finite differences in our DFT code (96 atoms): 813 s on 16 vCPUs (Intel Xeon)."]}